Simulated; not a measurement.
{"property": "hyperfine couplings of a paramagnetic defect, as ESR and ENDOR would see them", "host": "wurtzite AlN", "formula": "AlN", "defect": "Be on a site of Al next to Ca on a site of Al", "symbol": "Be_Al–Ca_Al", "charge": -1, "spin_S": "1/2", "method": "Every coupling is calculated by DFT, and not measured, in the plane-wave PAW program VASP 6.6.1 (a patched build), with the tensors as in Szász, Hornos, Marsman and Gali (Phys. Rev. B 88, 075202). Each is under its method's name: the screened hybrid HSE06; DD-PBE0, an unscreened hybrid with a share of 1/ε∞ = 0.236 of exact exchange (with ε∞ from r²SCAN in our DFT code); the meta-GGA r²SCAN; or the GGA PBEsol. With less exact exchange a trapped carrier tends to spread further. The cell has 160 sites, on r²SCAN's lattice from our DFT code, with the Γ point alone, a cutoff of 400 eV and the PAW files Al_GW, Be_sv, Ca_sv_GW and N. The starting structure and the spin came from an earlier search over sites, shapes and spins, in r²SCAN and HSE06 in our DFT code. HSE06 relaxed it at that spin, aiming at forces under 0.05 eV/Å. Each method was then made self-consistent at that one structure and spin, from HSE06's orbitals. To show the one k-point's error, which is probably smaller in the hybrids, PBEsol was also run on a 2×2×2 Monkhorst–Pack mesh. The contact term includes VASP's perturbative term for the core's polarisation at N, which VASP finds with a GGA's potential in every method. It leaves out the frozen core's polarisation at Al and Ca. The calculation is scalar-relativistic, with no spin–orbit coupling, and so has no g shift and no orbital term. It has no vibrations either. Nuclear spins, moments and abundances are from EasySpin's table, after Stone (IAEA INDC(NDS)-0658 and 0650).", "lab_check": "For nuclei other than transition-metal guests' own, the method passed its check against 73 measured couplings of 45 centres: HSE06's median error in a coupling's size was 7%, with 65 within 30%. DD-PBE0's was 7%, r²SCAN's 10% and PBEsol's 19%. HSE06's median error in 16 measured quadrupole couplings' sizes was 8%, and 58 of 71 centres had the point group of their source's model. Signs weren't checked, and many of the measured values were read from abstracts or from others' tables. Another 8 measured centres have no finished calculation.", "known_error": "In tests in HSE06 on a few centres, the largest coupling of the atom with the most spin changed by up to 7% in a cell twice as large (5 centres, in SiC, AlN, Si₃N₄ and HfO₂), by up to 3% with a higher cutoff and finer grids (9 centres), and by under 1% when relaxed further (10). In the first two of those tests, weaker couplings changed by up to 11% and 6%. All of those were at the Γ point. For five more centres in smaller cells of InGaZnO₄, In₂O₃ and ZnO, three of them at a mean-value point, the higher cutoff and finer grids changed none by over 4%. In narrower gaps the spin reaches further, and the errors are larger: for Se⁺ in Si, in PBEsol, 512 sites on a mesh changed the nearest Si's coupling by about 20%, and a weaker one by over a factor of two. Each PAW file was tested on a few small radicals or free ions, against all-electron X2C in PySCF in the same functional, with the coupling's operator by our own code. Each isotope below has VASP's error in a for the worst test with s-like spin, and for the worst with pure p or d spin, whose a comes from polarisation alone, where there was such a test. Those errors are percentages of the all-electron HSE06 value, and a positive one lies on the side away from zero. With p or d spin, much of r²SCAN's and PBEsol's difference from HSE06 in a is this error in the core's treatment, so b and the atoms' spins compare the functionals more fairly. The field gradients weren't tested in that way. Quadrupole couplings of B, Zn, Ga, Ge and In may be somewhat off. Searching 61 defects again, with three times the random moves, found a lower state at 7 of their 183 stable charges (4%).", "definitions": "Couplings are for H = S·A·I, with the state's whole spin S, and include the sign of the isotope's magnetic moment. The isotropic part a is the contact term. The axial part b is half of the dipolar principal value of largest size, so an axial tensor has a + 2b along its axis and a − b across it. At g = 2, 28.0 MHz splits a line by 1 mT. Vzz is the electric field gradient's principal value of largest size, and η is |Vxx − Vyy|/|Vzz|. In the methods other than HSE06, b and Vzz are from the principal values whose axes lie nearest to HSE06's. An atom's spin is the net spin, in electrons, of all the space that is nearer to it than to any other atom, so a vacancy's is shared among its neighbours. The parts by angular momentum are those within its PAW sphere, which misses much of a diffuse orbital and can take in some of a neighbour's. Places are in Å from the defect's middle. They and the axes are in the Cartesian frame of the primitive cell below. A small v is a vacancy.", "notes": ["The quadrupole coupling of Al may be somewhat too small, through its PAW file.", "The quadrupole coupling of Be may be somewhat too large, through its PAW file.", "In r²SCAN the a of Be is a little rough. "], "structure_in_HSE06": {"in_words": "One Be lies on a 4-fold site of Al, with 4 N at 1.79 to 1.82 Å. One Ca lies on a 4-fold site of Al, with 5 N at 2.18 to 2.92 Å. Those two atoms are 3.05 Å apart.", "atoms_as_element_x_y_z_spin": ["Be 1.52 0.03 0.07 -0.01", "Ca -1.52 -0.03 -0.07 0.05", "N 0.33 -1.06 -0.69 0.75", "N 2.94 -0.88 -0.56 0.11", "N 1.42 0.00 1.87 0.00", "N 1.41 1.74 -0.55 0.00", "N -1.68 2.07 -0.65 0.01", "N -3.43 -1.00 -0.64 0.01", "N -1.67 0.00 2.16 0.00"]}, "spin_on_all_atoms_by_element": {"HSE06": {"Al": 0.01, "Be": -0.01, "Ca": 0.05, "N": 0.95}, "DD-PBE0": {"Al": 0.01, "Be": -0.01, "Ca": 0.05, "N": 0.95}, "r²SCAN": {"Al": 0.01, "Be": -0.01, "Ca": 0.05, "N": 0.95}, "PBEsol": {"Al": 0.02, "Be": 0.0, "Ca": 0.05, "N": 0.93}, "PBEsol on the mesh": {"Al": 0.02, "Be": 0.0, "Ca": 0.05, "N": 0.93}}, "isotopes": {"⁴³Ca": {"I": "7/2", "γ/2π_MHz/T": -2.869, "Q_barn": -0.0408, "natural_abundance_percent": 0.135, "tests_on_radicals": {"with s-like spin": {"all_electron_a_in_HSE06_MHz": -299, "VASP's_error_percent": {"HSE06": 2, "r²SCAN": 3, "PBEsol": 3}}, "VASP's_error_in_b_in_HSE06_percent": -3}}, "⁹Be": {"I": "3/2", "γ/2π_MHz/T": -5.983, "Q_barn": 0.0529, "natural_abundance_percent": 100.0, "tests_on_radicals": {"with s-like spin": {"all_electron_a_in_HSE06_MHz": -180, "VASP's_error_percent": {"HSE06": 0, "r²SCAN": -8, "PBEsol": 1}}, "VASP's_error_in_b_in_HSE06_percent": -4}}, "¹⁴N": {"I": "1", "γ/2π_MHz/T": 3.078, "Q_barn": 0.02044, "natural_abundance_percent": 99.632, "tests_on_radicals": {"with s-like spin": {"all_electron_a_in_HSE06_MHz": 127, "VASP's_error_percent": {"HSE06": 2, "r²SCAN": 13, "PBEsol": 5}}, "with pure p spin": {"all_electron_a_in_HSE06_MHz": 26.2, "VASP's_error_percent": {"HSE06": 6, "r²SCAN": 67, "PBEsol": 22}}, "VASP's_error_in_b_in_HSE06_percent": 3}}, "²⁷Al": {"I": "5/2", "γ/2π_MHz/T": 11.103, "Q_barn": 0.1466, "natural_abundance_percent": 100.0, "tests_on_radicals": {"with s-like spin": {"all_electron_a_in_HSE06_MHz": 640, "VASP's_error_percent": {"HSE06": -1, "r²SCAN": -5, "PBEsol": 0}}, "with pure p spin": {"all_electron_a_in_HSE06_MHz": -118, "VASP's_error_percent": {"HSE06": 4, "r²SCAN": 11, "PBEsol": -4}}, "VASP's_error_in_b_in_HSE06_percent": 0}}}, "about_the_shells": "No symmetry was imposed on the runs. The approximate point group has those of the crystal's operations that keep the nearby atoms within 0.07 Å (0.2 Å in a flexible network, if its bonds match), and the main spins and their couplings within 15%, in HSE06 or on a mesh if one was run. Spins and tensors are averaged over it, since the supercell and its k-point often have less symmetry than the defect. Where they split like nuclei by more than that, the group found is too low. A shell is the nuclei of one element that lie about as far from the defect's middle and whose principal values match within about 5% of the largest, by symmetry or by chance. Its values are their mean, and its place, neighbours and axis are those of one of them. Only the defect's own atoms, those with the most spin and the most strongly coupled are given, and none that lies nearly as close to the defect's image in the next cell. The values are for one frozen structure, whose spin can be gathered on fewer atoms than ESR finds. A real centre that hops or tunnels between like distortions shows their average, and one on another of the host's sites may differ.", "approximate_point_group": "C1", "shells": [{"nucleus": "⁴³Ca", "count": 1, "role": "the defect's own", "place_Å": "-1.52 -0.03 -0.07", "from_the_nearest_atom_with_the_most_spin_Å": 2.21, "neighbours": "5 N at 2.18 to 2.92 Å", "spin_on_each_atom": {"HSE06": 0.051, "DD-PBE0": 0.051, "r²SCAN": 0.051, "PBEsol": 0.05, "PBEsol on the mesh": 0.049}, "spin_in_its_sphere_in_HSE06": {"s": 0.009, "p": 0.013, "d": 0.033}, "isotropic_a_MHz": {"HSE06": -25.5, "DD-PBE0": -25.1, "PBEsol": -5.26, "PBEsol on the mesh": -11.1}, "axial_b_MHz": {"HSE06": -7.75, "DD-PBE0": -7.76, "r²SCAN": -7.77, "PBEsol": -7.93, "PBEsol on the mesh": -7.65}, "principal_values_in_HSE06_MHz": [-41.0, -17.8, -17.7], "axis_of_b_in_HSE06": "0.82 -0.50 -0.27", "quadrupole_coupling_eQVzz/h_MHz": {"HSE06": -2.4, "DD-PBE0": -2.4, "r²SCAN": -2.19, "PBEsol": -2.16, "PBEsol on the mesh": -2.15}, "η_in_HSE06": 0.41}, {"nucleus": "⁹Be", "count": 1, "role": "the defect's own", "place_Å": "1.52 0.03 0.07", "from_the_nearest_atom_with_the_most_spin_Å": 1.79, "neighbours": "4 N at 1.79 to 1.82 Å", "spin_on_each_atom": {"HSE06": -0.008, "DD-PBE0": -0.008, "r²SCAN": -0.009, "PBEsol": -0.002, "PBEsol on the mesh": -0.002}, "spin_in_its_sphere_in_HSE06": {"s": -0.003, "p": -0.006}, "isotropic_a_MHz": {"HSE06": 4.64, "DD-PBE0": 4.59, "r²SCAN": 5.07, "PBEsol": 3.33, "PBEsol on the mesh": 3.37}, "axial_b_MHz": {"HSE06": -0.98, "DD-PBE0": -0.97, "r²SCAN": -0.87, "PBEsol": -0.68, "PBEsol on the mesh": -0.69}, "principal_values_in_HSE06_MHz": [6.07, 5.15, 2.69], "axis_of_b_in_HSE06": "0.62 0.64 0.44", "quadrupole_coupling_eQVzz/h_MHz": {"HSE06": 0.35, "DD-PBE0": 0.35, "r²SCAN": 0.32, "PBEsol": 0.3, "PBEsol on the mesh": 0.3}, "η_in_HSE06": 0.37}, {"nucleus": "¹⁴N", "count": 1, "role": "the one with the most spin in HSE06", "place_Å": "0.33 -1.06 -0.69", "neighbours": "1 Be at 1.79 Å, 2 Al at 1.90 to 1.92 Å and 1 Ca at 2.21 Å", "spin_on_each_atom": {"HSE06": 0.752, "DD-PBE0": 0.749, "r²SCAN": 0.716, "PBEsol": 0.605, "PBEsol on the mesh": 0.61}, "spin_in_its_sphere_in_HSE06": {"s": 0.02, "p": 0.494}, "isotropic_a_MHz": {"HSE06": 28.1, "DD-PBE0": 27.4, "r²SCAN": 47.9, "PBEsol on the mesh": 21.1}, "core's_part_of_a_in_HSE06_MHz": -35.5, "axial_b_MHz": {"HSE06": 35.7, "DD-PBE0": 35.6, "r²SCAN": 34.7, "PBEsol": 28.5, "PBEsol on the mesh": 28.6}, "principal_values_in_HSE06_MHz": [99.5, -7.67, -7.59], "axis_of_b_in_HSE06": "0.87 -0.40 -0.27", "quadrupole_coupling_eQVzz/h_MHz": {"HSE06": 5.01, "DD-PBE0": 4.99, "r²SCAN": 4.71, "PBEsol": 3.79, "PBEsol on the mesh": 3.83}, "η_in_HSE06": 0.05}, {"nucleus": "²⁷Al", "count": 1, "place_Å": "-0.06 -2.77 0.03", "from_the_nearest_atom_with_the_most_spin_Å": 1.9, "neighbours": "4 N at 1.86 to 1.90 Å", "spin_on_each_atom": {"HSE06": -0.001, "DD-PBE0": -0.001, "r²SCAN": -0.003, "PBEsol": 0.001, "PBEsol on the mesh": 0.001}, "spin_in_its_sphere_in_HSE06": {"s": -0.003, "p": -0.006, "d": 0.004}, "isotropic_a_MHz": {"HSE06": -27.5, "DD-PBE0": -27.3, "r²SCAN": -27.5, "PBEsol": -21.3, "PBEsol on the mesh": -21.5}, "axial_b_MHz": {"HSE06": 0.72, "DD-PBE0": 0.73, "r²SCAN": 0.52, "PBEsol": 0.6, "PBEsol on the mesh": 0.61}, "principal_values_in_HSE06_MHz": [-28.5, -28.0, -26.0], "axis_of_b_in_HSE06": "0.45 0.81 -0.39", "quadrupole_coupling_eQVzz/h_MHz": {"HSE06": -4.37, "DD-PBE0": -4.36, "r²SCAN": -4.08, "PBEsol": -3.97, "PBEsol on the mesh": -3.89}, "η_in_HSE06": 0.52}, {"nucleus": "¹⁴N", "count": 1, "place_Å": "2.94 -0.88 -0.56", "from_the_nearest_atom_with_the_most_spin_Å": 2.62, "neighbours": "1 Be at 1.80 Å and 3 Al at 1.88 to 1.89 Å", "spin_on_each_atom": {"HSE06": 0.109, "DD-PBE0": 0.11, "r²SCAN": 0.12, "PBEsol": 0.143, "PBEsol on the mesh": 0.143}, "spin_in_its_sphere_in_HSE06": {"s": 0.007, "p": 0.079}, "isotropic_a_MHz": {"HSE06": 15.1, "DD-PBE0": 14.9, "r²SCAN": 17.3, "PBEsol": 12.4, "PBEsol on the mesh": 12.8}, "core's_part_of_a_in_HSE06_MHz": -5.62, "axial_b_MHz": {"HSE06": 5.87, "DD-PBE0": 5.92, "r²SCAN": 6.44, "PBEsol": 7.31, "PBEsol on the mesh": 7.26}, "principal_values_in_HSE06_MHz": [26.8, 9.21, 9.19], "axis_of_b_in_HSE06": "1.00 0.03 0.03", "quadrupole_coupling_eQVzz/h_MHz": {"HSE06": 0.54, "DD-PBE0": 0.55, "r²SCAN": 0.63, "PBEsol": 0.87, "PBEsol on the mesh": 0.87}, "η_in_HSE06": 0.24}, {"nucleus": "²⁷Al", "count": 1, "place_Å": "-0.04 -0.92 -2.57", "from_the_nearest_atom_with_the_most_spin_Å": 1.92, "neighbours": "4 N at 1.85 to 1.92 Å", "spin_on_each_atom": {"HSE06": 0.002, "DD-PBE0": 0.002, "r²SCAN": 0.0, "PBEsol": 0.004, "PBEsol on the mesh": 0.004}, "spin_in_its_sphere_in_HSE06": {"s": -0.003, "p": -0.005, "d": 0.004}, "isotropic_a_MHz": {"HSE06": -22.7, "DD-PBE0": -22.5, "r²SCAN": -23.0, "PBEsol": -17.4, "PBEsol on the mesh": -17.5}, "axial_b_MHz": {"HSE06": 0.84, "DD-PBE0": 0.84, "r²SCAN": 0.7, "PBEsol": 0.74, "PBEsol on the mesh": 0.75}, "principal_values_in_HSE06_MHz": [-23.8, -23.3, -21.0], "axis_of_b_in_HSE06": "0.52 -0.27 0.81", "quadrupole_coupling_eQVzz/h_MHz": {"HSE06": 5.84, "DD-PBE0": 5.83, "r²SCAN": 5.4, "PBEsol": 4.96, "PBEsol on the mesh": 4.97}, "η_in_HSE06": 0.72}, {"nucleus": "²⁷Al", "count": 1, "place_Å": "4.49 0.01 0.02", "from_the_nearest_atom_with_the_most_spin_Å": 4.35, "neighbours": "4 N at 1.88 to 1.90 Å", "spin_on_each_atom": {"HSE06": 0.01, "DD-PBE0": 0.01, "r²SCAN": 0.011, "PBEsol": 0.012, "PBEsol on the mesh": 0.012}, "spin_in_its_sphere_in_HSE06": {"s": 0.001, "p": 0.006, "d": 0.002}, "isotropic_a_MHz": {"PBEsol": 7.6}, "axial_b_MHz": {"HSE06": 2.91, "DD-PBE0": 2.96, "r²SCAN": 3.16, "PBEsol": 3.66, "PBEsol on the mesh": 3.59}, "principal_values_in_HSE06_MHz": [16.2, 7.56, 7.43], "axis_of_b_in_HSE06": "0.79 0.50 0.35", "quadrupole_coupling_eQVzz/h_MHz": {"HSE06": 1.93, "DD-PBE0": 1.93, "r²SCAN": 1.84, "PBEsol": 1.63, "PBEsol on the mesh": 1.67}, "η_in_HSE06": 0.6}, {"nucleus": "¹⁴N", "count": 1, "place_Å": "1.47 -3.64 -0.58", "from_the_nearest_atom_with_the_most_spin_Å": 2.82, "neighbours": "4 Al at 1.86 to 1.90 Å", "spin_on_each_atom": {"HSE06": 0.029, "DD-PBE0": 0.029, "r²SCAN": 0.032, "PBEsol": 0.035, "PBEsol on the mesh": 0.035}, "spin_in_its_sphere_in_HSE06": {"s": 0.001, "p": 0.022}, "isotropic_a_MHz": {"HSE06": 2.17, "DD-PBE0": 2.12, "r²SCAN": 2.75, "PBEsol": 1.29, "PBEsol on the mesh": 1.31}, "core's_part_of_a_in_HSE06_MHz": -1.59, "axial_b_MHz": {"HSE06": 1.78, "DD-PBE0": 1.79, "r²SCAN": 1.94, "PBEsol": 1.97, "PBEsol on the mesh": 1.95}, "principal_values_in_HSE06_MHz": [5.74, 0.39, 0.39], "axis_of_b_in_HSE06": "-0.45 0.89 -0.07", "quadrupole_coupling_eQVzz/h_MHz": {"HSE06": -0.2, "DD-PBE0": -0.2, "r²SCAN": -0.2, "PBEsol": -0.19, "PBEsol on the mesh": -0.2}, "η_in_HSE06": 0.77}], "agreement_between_methods": {"about": "Each is against HSE06. The overlap is 1 − Σ|s − s′|/Σ(|s| + |s′|) over all atoms, and is 1 where their spins are the same. The counts and the mean are over the shells above that have a principal value of 5 MHz or more in HSE06, and the mean is of the changes' sizes, in the principal value whose axis lies nearest to that of HSE06's largest. DD-PBE0 has nearly HSE06's share of exact exchange in this host, so their agreement is little test.", "DD-PBE0": {"overlap_of_the_atoms'_spins": 1.0, "shells_with_the_same_sign_of_a": "8 of 8", "same_strongest_shell": true, "mean_change_in_the_largest_principal_value_percent": 1}, "r²SCAN": {"overlap_of_the_atoms'_spins": 0.96, "shells_with_the_same_sign_of_a": "8 of 8", "same_strongest_shell": true, "mean_change_in_the_largest_principal_value_percent": 9}, "PBEsol": {"overlap_of_the_atoms'_spins": 0.85, "shells_with_the_same_sign_of_a": "8 of 8", "same_strongest_shell": true, "mean_change_in_the_largest_principal_value_percent": 20}}, "host_crystal": {"space_group": "P6_3mc", "primitive_cell_Å": ["3.1071 0.0000 0.0000", "-1.5536 2.6908 0.0000", "0.0000 0.0000 4.9789"], "supercell_matrix": [[-4, 0, 0], [1, -2, 2], [2, 5, 0]], "nearest_image_Å": 12.4}, "run_times": ["a rough start in PBEsol or PBEsol+U, an HSE06 relaxation, and the couplings in HSE06 and then in the three other methods, and in PBEsol on a mesh, in VASP (160 atoms): 4,908 s on 16 vCPUs (Intel Xeon)."]}